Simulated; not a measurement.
{"formula": "Hf2PdSb", "space_group": "P2_1/m", "property": "electric field gradients and quadrupole couplings", "method": {"name": "r²SCAN", "program": "our DFT code", "known_error": "In our tests on 74 crystals, 83 quadrupole couplings of various elements lay typically 10% from the measured ones, and within 25% four times in five, though small ones can be far off."}, "notes": ["The gradients are for atoms at rest. Vzz is the tensor's principal value of largest size. A coupling is the size of eQVzz/h, for the isotope's tabulated quadrupole moment Q (Stone, IAEA, INDC(NDS)-0833, 2021). A site's number counts its element's sites in the structure's order.", "Spin–orbit coupling is left out, which can move the gradients at and beside Hf and Sb. In our tests it moved some heavy elements' by next to nothing, and Bi's in Bi₂Se₃ by over half.", "The gradient at Pd is what is left of large parts that cancel. In our repeats of gradients over 0.3 × 10²¹ V/m² that passed our other checks, our DFT code's and VASP's sizes differed by over a quarter at 3 of 36 sites of Pd and 12 of 55 of Pt."], "caution": "Some of these results are doubtful; see the notes after them.", "structure": {"cell": {"a": 5.597, "b": 3.942, "c": 7.933, "beta": 109.04}, "sites": [["Hf", "2e", 0.1851, 0.25, 0.4186], ["Hf", "2e", 0.7399, 0.25, 0.936], ["Pd", "2e", 0.1301, 0.25, 0.8066], ["Sb", "2e", 0.6141, 0.25, 0.2973]], "relaxed_in": "r²SCAN", "starting_structure": "a calculated one from the Alexandria database"}, "values": {"sites": {"Hf1": {"Vzz_1e21_V_per_m2": 5.55, "asymmetry": 0.11, "isotope": "177Hf", "quadrupole_coupling_size_MHz": 452, "highest_NQR_line_MHz": 96.7}, "Hf2": {"Vzz_1e21_V_per_m2": -6.69, "asymmetry": 0.92, "isotope": "177Hf", "quadrupole_coupling_size_MHz": 545, "highest_NQR_line_MHz": 106}, "Pd": {"Vzz_1e21_V_per_m2": -8.93, "asymmetry": 0.54, "isotope": "105Pd", "quadrupole_coupling_size_MHz": 142, "highest_NQR_line_MHz": 40.7}, "Sb": {"Vzz_1e21_V_per_m2": 4.12, "asymmetry": 0.93, "Vzz_axis": "at 47° to its shortest bond (to Pd)", "isotope": "121Sb", "quadrupole_coupling_size_MHz": 54.1, "highest_NQR_line_MHz": 14.5}}}, "ground_state": {"method": "r²SCAN", "program": "our DFT code", "energy_above_hull_meV_per_atom": 80, "magnetic_order": "none"}, "notes_on_the_results": {"notes": ["By Löwdin's projections, Sb's p orbital along the axis of Vzz holds 1.25 electrons, and the two across it 1.27 each on average. These counts move charge from anions to cations, so they compare only between sites with like neighbours, and to about 0.03 electron. In our tests an imbalance of under 0.2 electron followed the gradient poorly.", "At Hf1, Hf2 and Pd, a coarser mesh of k-points may change the gradient by up to a quarter, or by 0.04 × 10²¹ V/m² where it is small.", "Where the asymmetry is near 1, Vzz's sign and axis say little."]}, "run_times": {"this_property": ["Our DFT code, r²SCAN single point with electric field gradients, 2 runs (8 atoms): 50 s (1,120 k-points) and 80 s (2,464 k-points) on 16 vCPUs (Intel Xeon).", "Our DFT code, r²SCAN single point (8 atoms, 560 k-points): 33 s on 16 vCPUs (Intel Xeon).", "Together these used 43 vCPU-minutes."]}}